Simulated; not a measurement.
{"fragment": "CNC(CH3)NC", "formula": "C4H3N2", "face": "Rh(111)", "about": "Part of a network of reactions for the thermal atomic layer deposition of Rh on itself. The slab was cut from the crystal at rev-vdW-DF2's lattice (a = 3.811 Å), and is 6.6 Å thick, with its lowest 50% of atoms held. In rev-vdW-DF2's tests of this slab with Cl, CO and an adatom, a finer k-mesh than the energies' moved an energy of adsorption by up to 0.01 eV (0.6%), a wider cell (where the site was the same) by 0.04 eV (2.1%), and more held layers by 0.06 eV (3.0%), where the percentages are of those energies' mean size. The clean slab has no moment in rev-vdW-DF2, but r²SCAN+rVV10 has a magnetic state that is 3 meV an atom lower, which isn't used.", "method": "Plane-wave PAW DFT. rev-vdW-DF2 made the structures and vibrations, from starts that learned potentials proposed, and r²SCAN+rVV10, optB88-vdW and RPBE are single points on those structures. optB88-vdW is close kin to rev-vdW-DF2, so their agreement shows little, and RPBE has no dispersion, so it binds large fragments too weakly. A star marks what is adsorbed. Each fragment is alone in its cell on a clean face, where a film that grows is crowded and rough. Energies are electronic, with no zero-point energy unless they say so. The slab is Rh64, with its lowest 32 atoms held, in a cell of 1.01 nm² by 25 Å, with a dipole correction. Its k-mesh is 2×2 shifted for structures and 3×3 shifted for energies, which are extrapolated from a Gaussian smearing of 0.2 eV. Each energy had a search for lower electronic states. rev-vdW-DF2's also tested for a magnet, and the other methods have spin only where it found one. Free molecules and solids were relaxed in rev-vdW-DF2 too, in cells and meshes of their own, and each method has one cutoff for them and the slab. Atoms count as bonded within 1.22 times the sum of their covalent radii plus 0.1 Å, and hollows of different stacking aren't told apart. Wavenumbers are with the slab held still, so by the reduced mass the stretch of a bond to one of its atoms is too low, by up to about half where that atom is much the lighter.", "search": "The learned potential PET-MAD relaxed 112 starts, which were made by docking it at random sites. It then tried 96 changes to the lowest. Another learned potential relaxed 144 more starts. DFT relaxed 2 of the proposed structures.", "known_errors": ["Against 9 binding energies of H, O and small molecules on Ru, Rh and Ir, derived from measurements, the mean absolute error was 0.33 eV (29% of the mean size) in rev-vdW-DF2, 0.49 (43%) in r²SCAN+rVV10, 0.33 (29%) in optB88-vdW and 0.29 (25%) in RPBE. In rev-vdW-DF2, all of them were too strong. RPBE's error is mostly that of NH₃ and two alkanes, which it binds too weakly or not at all. In rev-vdW-DF2, 7 differences between them of over 0.2 eV (0.61 on average) were 25% off, and 100% had the right sign. So rev-vdW-DF2 missed our pass mark (0.2 eV and 25%, with differences under 50% off and 85% right in sign). Trends between faces are barely tested. No measured case had a halogen, a precursor or a large ligand, or was on Mo or a compound.", "A random 75 early fragments were searched again, about three times as hard and from another seed. In rev-vdW-DF2 that found a state over 0.1 eV lower (3% of a mean formation energy) in 6 of them, by at most 0.8 eV. The larger ones among them had had about 50 to 65 starts on PET-MAD, where later ones have 112."], "formation_energy_eV": {"reaction": "4 CH4(g) + 2 NH3(g) → CNC(CH3)NC* + 9.5 H2(g)", "rev-vdW-DF2": 4.63, "r²SCAN+rVV10": 5.27, "optB88-vdW": 4.63, "RPBE": 6.29, "range": "1.66 eV, 32% of their mean size (0.64 eV without RPBE)", "signs": "agree"}, "in_rev-vdW-DF2": {"bonded": "C to 3 Rh (×2)", "bonds_to_the_slab_Å": {"C1–Rh(s)": [2.01, 2.05, 2.05], "C9–Rh(s)": [2.02, 2.05, 2.05]}, "own_bonds_Å": {"C1–N2": 1.29, "N2–C3": 1.34, "C3–C4": 1.49, "C4–H5": 1.1, "C4–H6": 1.1, "C4–H7": 1.1, "C3–N8": 1.34, "N8–C9": 1.29}, "bader_charge_e": -0.55, "bader_charges_e": {"C1": 0.34, "N2": -1.2, "C3": 1.03, "C4": 0.04, "H5": 0.04, "H6": 0.04, "H7": 0.04, "N8": -1.2, "C9": 0.33}, "work_function_eV": {"clean": 5.43, "with_it": 5.01}, "d_band_centre_of_the_bonded_atoms_when_clean_eV": -1.77, "largest_move_of_a_slab_atom_Å": 0.13, "wavenumbers_cm-1": "51 58 138 192 202 259 292 376 389 424 459 572 586 671 845 978 1005 1239 1302 1306 1365 1424 1428 1509 2945 3017 3066", "poses_and_their_eV_above_it_on_the_structures_mesh": [["C to 3 Rh (×2)", 0.0], ["C to 3 Rh (×2)", 0.09]], "structure_Å": "C1 0.00 0.00 1.37; N2 -0.20 0.07 2.65; C3 -0.83 1.08 3.28; C4 -0.98 0.99 4.76; H5 -1.87 0.39 5.00; H6 -1.11 1.99 5.19; H7 -0.11 0.48 5.20; N8 -1.38 2.12 2.64; C9 -1.35 2.32 1.36; Rh(s) 0.03 1.57 0.05; Rh(s) 1.38 -0.78 0.13; Rh(s) -1.37 -0.82 0.07; Rh(s) -1.34 3.91 0.13; Rh(s) -2.75 1.57 0.07"}, "run_times": ["a search for a fragment's poses with the learned potential PET-MAD (73 atoms): 440 s on 16 vCPUs (AMD EPYC).", "relaxations with a learned potential, and not DFT (73 atoms): 19 s on one shared H100.", "rev-vdW-DF2 relaxation of a slab, 3 runs (64 to 73 atoms): 27 to 125 s each on 16 vCPUs (AMD EPYC).", "rev-vdW-DF2 single point on a slab, with a search for lower electronic states, 3 runs (64 to 73 atoms): 18 to 295 s each on 16 vCPUs (AMD EPYC).", "r²SCAN+rVV10 single point on a slab, with a search for lower electronic states, 2 runs (64 to 73 atoms): 101 to 236 s each on 16 vCPUs (AMD EPYC, Intel Xeon).", "optB88-vdW single point on a slab, with a search for lower electronic states, 2 runs (64 to 73 atoms): 40 to 203 s each on 16 vCPUs (AMD EPYC).", "RPBE single point on a slab, with a search for lower electronic states, 2 runs (64 to 73 atoms): 29 to 119 s each on 16 vCPUs (AMD EPYC, Intel Xeon).", "rev-vdW-DF2 force constants of an adsorbate by finite differences in the DFT code, 2 runs (73 atoms): 501 to 1,505 s each on 16 vCPUs (AMD EPYC, Intel Xeon)."]}